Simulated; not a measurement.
{"step": "SiClI3* → SiClI2* + I*", "face": "tetragonal MoSi₂(112)", "about": "Part of a network of reactions for the thermal atomic layer deposition of MoSi2 on itself. The slab was cut from the crystal at rev-vdW-DF2's lattice (a = 3.215, c = 7.867 Å), and is 8.3 Å thick, with its lowest 57% of atoms held and Si outermost. In rev-vdW-DF2 it had the lowest surface energy of 19 endings of 9 low-index faces that aren't polar, each in its smallest cell, at chemical potentials midway between those of the film's equilibria with its two neighbouring solids. In rev-vdW-DF2's tests of this slab with Cl, CO and an adatom, a finer k-mesh than the energies' moved an energy of adsorption by up to 0.02 eV (1.8%), a wider cell (where the site was the same) by 0.03 eV (2.3%), and more held layers by 0.09 eV (7.4%), where the percentages are of those energies' mean size. Its outer atoms shift off their symmetric places, in patterns that lie within 0.02 eV a cell of one another. The film is taken to be this form of the crystal, though it may grow in another, or be amorphous.", "method": "Plane-wave PAW DFT in our DFT code. rev-vdW-DF2 made the structures and vibrations, from starts that learned potentials proposed, and r²SCAN+rVV10, optB88-vdW and RPBE are single points on those structures. optB88-vdW is close kin to rev-vdW-DF2, so their agreement shows little, and RPBE has no dispersion, so it binds large fragments too weakly. A star marks what is adsorbed. Each fragment is alone in its cell on a clean face, where a film that grows is crowded and rough. Energies are electronic, with no zero-point energy unless they say so. The slab is Mo24Si60, with its lowest 48 atoms held, in a cell of 1.24 nm² by 25 Å, with a dipole correction. Its k-mesh is 2×2 shifted for structures and 3×3 for energies, which are extrapolated from a Gaussian smearing of 0.2 eV. Each energy had a search for lower electronic states. rev-vdW-DF2's also tested for a magnet, and the other methods have spin only where it found one. Wavenumbers are with the slab held still, so by the reduced mass the stretch of a bond to one of its atoms is too low, by up to about half where that atom is much the lighter. Reactants and products are each at their lowest found, and apart, from runs that aren't among those timed here. For a metal complex that any cycle doses, a whole silane, H2, O2, O3 and N2O, that is only among the forms in which it lands from the gas. Free molecules and solids were relaxed in rev-vdW-DF2 too, in cells and meshes of their own, and each method has one cutoff for them and the slab. Atoms count as bonded within 1.22 times the sum of their covalent radii plus 0.1 Å, and hollows of different stacking aren't told apart.", "search": "The learned potential PET-MAD began 18 scans and 40 guesses with the bonds half made, and refined the lowest, which it also tried at 24 other places. Another learned potential climbed from 32 copies of the lowest tops. DFT tried 1 of the lowest paths, and a lower one may exist. Moves between sites and conformers are taken to be faster than the step. One calculator jumped between all these structures, which is the likely cause of any warning on its trajectory's energy.", "known_errors": ["Against 15 barriers of small molecules on Ru, Rh, Ir and NiAl, derived from measurements (three are those of functionals that match molecular beams, one of them RPBE), the mean absolute error was 0.41 eV (46% of the mean size) in rev-vdW-DF2, 0.50 (55%) in r²SCAN+rVV10, 0.35 (39%) in optB88-vdW and 0.16 (18%) in RPBE. On average rev-vdW-DF2 put the 7 from the gas 0.56 eV (77%) too low, the 5 splittings on the surface 0.29 eV (31%) too low and the 3 recombinations 0.28 eV (22%) too high. In rev-vdW-DF2, 29 differences between them of over 0.2 eV (0.87 on average) were 58% off, and 86% had the right sign. So rev-vdW-DF2 missed our pass mark (0.2 eV and 25%, with differences under 50% off and 85% right in sign). RPBE met it. Trends between faces are barely tested. No measured case had a halogen, a precursor or a large ligand, or was on Mo or a silicide.", "A random 162 steps were searched again on PET-MAD alone, about three times as hard and from another seed. In rev-vdW-DF2 its top was over 0.1 eV lower (about 14% of a typical barrier) in 24, and that much higher in 11. Only 10 of the lower ones were converged saddles that lead to the products, and those were at most 0.5 eV lower.", "As a test of the program alone, VASP made r²SCAN+rVV10 single points on the same structures for 1099 steps of smaller fragments without spin. Its barriers differed from our DFT code's by a mean 0.004 eV (0.6% of their mean size), and by at most 0.03."], "outcome": "The top is a saddle that was converged on DFT's forces, with a negative curvature along its mode. DFT relaxations from its two sides gave the structures before and after it. Those could stop at 0.05 eV/Å, so either may be a shelf and no true minimum. The saddle's mode hardly changes the reacting Si–I distance, so it's mainly another motion, such as a turn, a slide or an approach to the slab. DFT also followed that first stretch, and its top lies 0.09 eV lower in rev-vdW-DF2, though that is no converged saddle.", "top_above_the_reactants_eV": {"r²SCAN+rVV10": 0.17, "optB88-vdW": 0.12, "RPBE": 0.18}, "top_above_the_free_molecule_eV": {"r²SCAN+rVV10": -1.71, "optB88-vdW": -1.96, "RPBE": -0.5, "signs": "agree"}, "reaction_energy_eV": {"r²SCAN+rVV10": -0.62, "optB88-vdW": -0.34, "RPBE": -0.41, "signs": "agree"}, "rates": {"about": "By transition-state theory, at kT/h over the highest in free energy of the top and the two sides, with no tunnelling, diffusion or count of equivalent paths. Where two fragments meet, a constant is per site, and is to be multiplied by both coverages. The adsorbate's atoms vibrate harmonically on a rigid slab, with imaginary modes and those under 50 cm⁻¹ raised to that, which understates the entropy of what is loosely bound.", "°C": [200, 300, 400], "forward": {"rev-vdW-DF2_zero_point_change_to_the_top_eV": -0.01, "rev-vdW-DF2_prefactor_over_the_top_at_300_°C_per_s": "3.5e+12", "log10_rate_constant_per_s": {"rev-vdW-DF2": [11.7, 11.8, 12.0], "r²SCAN+rVV10": [10.8, 11.1, 11.3], "optB88-vdW": [11.4, 11.6, 11.8], "RPBE": [10.7, 11.0, 11.3], "range": [1.0, 0.8, 0.7], "range_without_RPBE": [0.9, 0.7, 0.7]}}, "backward": {"rev-vdW-DF2_zero_point_change_to_the_top_eV": -0.03, "rev-vdW-DF2_prefactor_over_the_top_at_300_°C_per_s": "1.9e+13", "log10_rate_constant_per_s": {"rev-vdW-DF2": [7.8, 8.8, 9.5], "r²SCAN+rVV10": [5.1, 6.5, 7.6], "optB88-vdW": [8.7, 9.5, 10.1], "RPBE": [7.3, 8.3, 9.1], "range": [3.6, 3.0, 2.5], "range_without_RPBE": [3.6, 3.0, 2.5]}}}, "in_rev-vdW-DF2": {"apart": {"SiClI3*": "I to 1 Si (×3)", "SiClI2*": "Si to 1 Mo and 2 Si; I to 1 Si (×2)", "I*": "I to 1 Si"}, "along_the_path": {"before": {"eV_against_the_top_on_the_structures_mesh": -0.09, "parting_Si2–I4_Å": 2.95, "bonded": "I to 1 Si (×3)"}, "top": {"eV_against_the_top_on_the_structures_mesh": 0.0, "parting_Si2–I4_Å": 4.2, "bonded": "Si to 1 Si; I to 1 Si (×3)"}, "after": {"eV_against_the_top_on_the_structures_mesh": -0.4, "parting_Si2–I4_Å": 4.4, "bonded": "Si to 1 Mo and 2 Si; I to 1 Si (×3)"}}, "at_the_top": {"bonds_to_the_slab_Å": {"Si2–Si(s)": [2.79], "I3–Si(s)": [2.64], "I4–Si(s)": [2.51], "I5–Si(s)": [2.65]}, "own_bonds_Å": {"Cl1–Si2": 2.12, "Si2–I3": 3.01, "Si2–I5": 2.84}, "bader_charge_e": -0.85, "bader_charges_e": {"Cl1": -0.72, "Si2": 0.97, "I3": -0.35, "I4": -0.44, "I5": -0.32}, "work_function_eV": {"clean": 4.58, "with_it": 4.93}, "largest_move_of_a_slab_atom_Å": 0.23, "wavenumbers_cm-1": "58i 27 30 33 44 45 51 61 78 92 106 126 134 196 438", "structure_Å": "Cl1 0.00 0.00 3.54; Si2 1.06 -0.68 1.84; I3 3.90 -0.14 2.68; I4 1.41 3.44 2.59; I5 1.33 -3.37 2.69; Si(s) 1.99 0.62 -0.44; Si(s) 4.45 -0.11 0.09; Si(s) 1.35 3.09 0.10; Si(s) 1.50 -3.48 0.05"}}, "notes": ["SiClI3* is taken as it lands from the gas, with no full bond from its Si to the slab. A form with one may be much lower, and may be the one in which it lands on another face.", "Past the top further bonds part, to give SiCl* + 3 I*, so the path doesn't end at the equation's products, and any backward rate follows only from detailed balance."], "run_times": ["a search for a fragment's poses with the learned potential PET-MAD (89 atoms): 582 s on 16 vCPUs (AMD EPYC).", "a search for a step's saddles with the learned potential PET-MAD (89 atoms): 1,692 s on 16 vCPUs (AMD EPYC).", "rev-vdW-DF2 search for a saddle and its ends in our DFT code, with the learned potential PET-MAD choosing the steps, 3 runs (89 atoms): 120 to 817 s each on 16 vCPUs (AMD EPYC, Intel Xeon).", "rev-vdW-DF2 relaxation of a slab in our DFT code (84 atoms): 23 s on 16 vCPUs (AMD EPYC).", "rev-vdW-DF2 single point on a slab in our DFT code, with a search for lower electronic states, 3 runs (84 to 89 atoms): 16 to 308 s each on 16 vCPUs (AMD EPYC).", "r²SCAN+rVV10 single point on a slab in our DFT code, with a search for lower electronic states, 2 runs (84 to 89 atoms): 92 to 134 s each on 16 vCPUs (AMD EPYC).", "optB88-vdW single point on a slab in our DFT code, with a search for lower electronic states, 2 runs (84 to 89 atoms): 29 to 46 s each on 16 vCPUs (AMD EPYC).", "RPBE single point on a slab in our DFT code, with a search for lower electronic states, 2 runs (84 to 89 atoms): 33 to 41 s each on 16 vCPUs (AMD EPYC).", "searches for saddles and their ends with a learned potential, and not DFT (89 atoms): 15 s on one shared H100.", "rev-vdW-DF2 force constants of an adsorbate by finite differences in our DFT code (89 atoms): 386 s on 16 vCPUs (AMD EPYC)."]}